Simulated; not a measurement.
{"formula": "Rh0.75Hf0.25Sn", "space_group": "P2_13", "property": "random alloy", "of": {"alloy": "Rh1-xHfxSn", "x": 0.25}, "method": {"name": "r²SCAN on a special quasirandom cell of 64 atoms, at 0 K and without the entropy of mixing", "program": "The DFT code, and icet 4.0 for the arrangement", "known_error": "We have no test on such alloys, and in our tests on eight alloys of two metals, the mixing energy missed the measured or fitted one by 17 meV per atom on average, and by 48 in Cu–Au."}, "notes": ["Neither end member was found to have moments, and the cell was calculated without spin.", "The formation energy is relative to fcc Rh, hcp Hf and grey Sn.", "r²SCAN puts grey tin, the reference for Sn, about 0.1 eV per atom too far below white tin, the metal (against the real difference in Mehl et al., arXiv:2010.07168). So a metal's formation energy can be about 0.1 eV too high for each Sn atom, as our fit to measured intermetallics also finds, with a wide scatter. That changes its energy above the hull only where elemental Sn is a competing phase."], "structure": {"cell": {"a": 5.333}, "sites": [[{"Rh": 0.75, "Hf": 0.25}, "4a", 0.1145, 0.1145, 0.1145], ["Sn", "4a", 0.4091, 0.4091, 0.4091]], "relaxed_in": "r²SCAN", "starting_structure": "one between the relaxed RhSn and HfSn, both begun in the structure of RhSn, which is a measured one from the Crystallography Open Database"}, "values": {"mixing_energy_meV_per_atom": 57.5, "interaction_parameter_eV_per_shared_site": 0.614, "formation_energy_eV_per_atom": -0.362, "density_g_per_cm3": 10.56, "volume_Å3_per_atom": 18.92, "volume_above_vegards_law_percent": 3.2}, "ground_state": {"method": "r²SCAN", "program": "dft", "energy_above_hull_meV_per_atom": 236}, "notes_on_the_results": {"notes": ["Among measured and predicted phases the hull is of RhSn2 (Fm-3m) and Hf2Rh3Sn2 (R3m), and lies 178 meV per atom below the end members in this structure, from which the mixing energy is taken.", "The mixing energy takes the end members on the cell's own k-points, and would be 57.8 meV per atom with them on their usual meshes. In our tests on small cells of metals, the k-points left errors of up to 4 meV per atom in the mixing energy.", "The structure is the supercell's average, in RhSn's symmetry, and the atoms lie up to 0.65 Å from its sites. A learned potential took the relaxation's first steps, and DFT finished it."]}, "run_times": {"this_property": ["r²SCAN single point, 5 runs (8 atoms): from 8 s (250 k-points, spin-polarised, light settings) to 19 s (686 k-points) on 4 vCPUs, summing to 57 s.", "r²SCAN relaxation (8 atoms, 250 k-points, 4 steps): 11 s on 4 vCPUs (Intel Xeon).", "r²SCAN single point with band energies, 2 runs (8 atoms, 432 k-points): 7 s (bands at 6 k-points) and 33 s (bands at 100 k-points) on 4 vCPUs.", "r²SCAN single point with band energies (8 atoms, 432 k-points, bands at 295 k-points): 16 s on 16 vCPUs (Intel Xeon).", "r²SCAN single point with density of states (8 atoms, 128 k-points, 1,024-point k-mesh for the density of states): 12 s on 4 vCPUs (Intel Xeon 6975P-C).", "r²SCAN+SOC single point with density of states (8 atoms, 128 k-points, 1,024-point k-mesh for the density of states): 28 s on 4 vCPUs (Intel Xeon 6975P-C).", "r²SCAN+SOC single point with band energies (8 atoms, 128 k-points, bands at 8 k-points): 17 s on 4 vCPUs (AMD EPYC).", "The learned potential PET-MAD, first guess at the structure, which DFT may not use (8 atoms): 11 s on 4 vCPUs (Intel Xeon).", "r²SCAN single point, 9 runs (8 atoms): from 9 s (256 k-points, light settings) to 2.2 min (768 k-points) on 4 vCPUs (AMD EPYC), summing to 5.0 min.", "r²SCAN single point, 6 runs: from 15 s (16 atoms, 5×5×5 k-mesh, spin-polarised, light settings) to 5.2 min (64 atoms, 96 k-points) on 16 vCPUs (AMD EPYC), summing to 6.8 min.", "r²SCAN relaxation (8 atoms, 250 k-points, 4 steps): 22 s on 4 vCPUs (AMD EPYC).", "r²SCAN relaxation (64 atoms, 36 k-points, 7 steps): 6.4 min on 16 vCPUs (AMD EPYC).", "r²SCAN single point with band energies (8 atoms, 250 k-points, bands at 98 k-points): 33 s on 4 vCPUs (AMD EPYC).", "The learned potential PET-MAD, relaxations of the shaken end members, with the choice of their supercell (64 atoms): 19 s on 4 vCPUs (Intel Xeon).", "icet and the learned potential PET-MAD, search for a special quasirandom structure, and its relaxation to start DFT from (64 atoms): 45 s on 4 vCPUs (Intel Xeon).", "Together these used 4.3 vCPU-hours.", "Of these, the runs added for a random alloy's supercell (methods run: r²SCAN, a learned potential) used 4.2 vCPU-hours.", "A calculation may also rest on runs that weren't added for it.", "Its runs, timed or not, include those on its pure end members."]}}